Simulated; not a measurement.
{"formula": "Sr6Au2P", "space_group": "Pnnm", "property": "relaxed structure and formation energy", "method": {"name": "r²SCAN", "program": "dft", "known_error": "On alloys and other crystals with few anions or none in our tests, it missed measured formation enthalpies by 0.05 eV per atom and volumes by 1.5% on average. Its competing phases and elements may have used any of our builds. Put on one zero, their energies agreed within 0.13 meV per atom in nine of ten, but about one magnetic run in fifty ended in another state."}, "notes": ["A learned potential took the relaxation's first steps, and DFT finished it. No distortion of lower symmetry was looked for, except any that an order of spins or orbitals brings, so the crystal may be unstable against one.", "The values with spin–orbit coupling rest on a further run, with no atom moved. All the others leave it out.", "The hull is built from a list of measured and predicted phases of these elements, in the same method. Most of those were relaxed by a learned potential and then loosely by DFT, which in a few left the potential's cell as it was.", "In our tests the cohesive energies of 22 transition metals missed by 0.4 eV per atom on average, and a compound carries its elements' errors in proportion.", "The states at the Fermi level are averaged over about 0.1 eV.", "A label such as Sr1 counts that element's sites, in the structure's order.", "The formation energy is relative to fcc Sr (ferromagnetic in r²SCAN, unlike the real metal; the moments lower that metal by about 8 meV per Sr atom), fcc Au and black P (measured enthalpies usually start from red P or else from white P, which lies higher).", "Our list of phases has no other structure of this formula, so none was compared."], "values": {"formation_energy_eV_per_atom": -0.691, "energy_above_hull_meV_per_atom": 60, "cohesive_energy_eV_per_atom": 3.02, "band_gap_eV": 0.0, "states_at_fermi_level_per_eV_per_atom": 0.6, "unenhanced_sommerfeld_coefficient_mJ_per_K2_per_mol_of_atoms": 1.42, "density_g_per_cm3": 4.24, "volume_Å3_per_atom": 41.41, "magnetic_order": "none", "formation_energy_with_spin_orbit_eV_per_atom": -0.69, "band_gap_with_spin_orbit_eV": 0.0, "states_at_fermi_level_with_spin_orbit_per_eV_per_atom": 0.67, "dimensions_of_bonding": 3, "is_polar": false, "nearest_neighbours_Å": {"Sr–P": 3.01, "Sr–Au": 3.13}, "neighbours": {"Sr1": "1 P at 3.04 Å and 2 Au at 3.17 Å", "Sr2": "1 P at 3.01 Å and 2 Au at 3.13 and 3.14 Å", "Au": "6 Sr (2 at 3.13, 2 at 3.14 and 2 at 3.17 Å) [octahedron, angles 83 to 95°]", "P": "6 Sr (4 at 3.01 and 2 at 3.04 Å) [PSr₆ octahedron]"}, "lowest_mixture_of_other_formulas": [{"formula": "Sr7Au3", "space_group": "P6_3mc", "share_of_atoms": 0.37, "formation_energy_eV_per_atom": -0.537, "structure_is_from": "the Materials Project"}, {"formula": "Sr2Au", "space_group": "Pbca", "share_of_atoms": 0.333, "formation_energy_eV_per_atom": -0.59, "structure_is_by_analogy": true}, {"formula": "Sr5P3", "space_group": "P6_3/mcm", "share_of_atoms": 0.296, "formation_energy_eV_per_atom": -1.198, "structure_is_by_analogy": true}], "energy_above_that_mixture_meV_per_atom": 60}, "structure": {"cell": {"a": 7.281, "b": 7.773, "c": 13.169}, "sites": [["Sr", "4g", 0.2289, 0.1735, 0], ["Sr", "8h", 0.233, 0.6633, 0.162], ["Au", "4e", 0, 0, 0.1776], ["P", "2c", 0, 0.5, 0]], "relaxed_in": "r²SCAN", "before_relaxation": {"source": "a calculated one from the Alexandria database", "space_group": "Pnnm", "cell": {"a": 7.26, "b": 7.82, "c": 13.218}, "sites": [["Sr", "4g", 0.2316, 0.1743, 0], ["Sr", "8h", 0.2339, 0.6632, 0.1613], ["Au", "4e", 0, 0, 0.1771], ["P", "2c", 0, 0.5, 0]]}}, "notes_on_the_results": {"notes": ["The relaxation ended with a net 0.30 μB in its cell of 18 atoms, which counts as only a trace, so the final run had no spin."]}, "run_times": {"relaxation_and_ground_state": ["The learned potential PET-MAD, first guess at the structure, which DFT may not use (18 atoms): 11 s on 4 vCPUs (Intel Xeon).", "r²SCAN single point, 2 runs (18 atoms): 35 s (48 k-points, light settings) and 57 s (18 k-points, spin-polarised) on 4 vCPUs (Intel Xeon).", "r²SCAN single point (18 atoms, 48 k-points, spin-polarised, light settings): 15 s on 16 vCPUs (AMD EPYC).", "r²SCAN relaxation, 2 runs (18 atoms): 18 s (120 k-points, 2 steps) and 51 s (75 k-points, spin-polarised, 6 steps) on 16 vCPUs (AMD EPYC).", "r²SCAN single point with band energies (18 atoms, 64 k-points, bands at 87 k-points): 36 s on 16 vCPUs (Intel Xeon).", "r²SCAN single point with density of states (18 atoms, 32 k-points, 256-point k-mesh for the density of states): 15 s on 16 vCPUs (AMD EPYC).", "r²SCAN+SOC single point with density of states (18 atoms, 32 k-points, 256-point k-mesh for the density of states): 87 s on 16 vCPUs (AMD EPYC).", "Together these used 66 vCPU-minutes."]}}